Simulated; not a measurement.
{"formula": "CaCO3", "space_group": "Pnma", "property": "point defect", "of": {"defect": "La on Ca's site"}, "method": {"name": "r²SCAN supercell at one k-point, searched from several starting structures in PBEsol, corrected for its size, and set against HSE06's band edges", "program": "VASP 6.6.1, with our DFT code for the band edges and the permittivity, and pydefect 0.10.1 for the correction"}, "notes": ["Charges from +1 to −3 were calculated, in a supercell of 80 atoms whose images lie 9.9 Å apart. There, at one mean-value k-point, away from Γ, VASP relaxed 21 defect structures with PBEsol, and then, with r²SCAN, the best at each charge that the defect held. A relaxation stops, often at its first step in the second functional, once it is predicted to gain under 4 meV more in the first or 8 meV in the second, and that gain is counted. One that runs out of steps may have up to 50 meV left. The size correction (after Kumagai and Oba) uses a static permittivity of 6.9 to 12.1 by axis.", "Where La has a partly filled d or f shell, its levels are less sure, since r²SCAN misplaces such a shell.", "This La has its usual valence at a charge of +1, so at −1 and −3 the last electrons may be trapped on the host's atoms beside it. Only the nearest neighbours are listed, so longer bonds may be left out. HSE06 often makes so wide a gap too narrow, by a few tenths of an eV or, in the widest, by over 2 eV, so levels may lie further from one edge or both than is given, and one just inside the true gap may be missed. The edges' error also passes into the formation energies of charged states, and of those with a shallow or localised carrier.", "The remaining notes are on the crystal's structure and ground state.", "The gap in r²SCAN is typically 20 to 30% too narrow, by our tests."], "caution": "Some of these results are doubtful; see the notes after them.", "structure": {"cell": {"a": 5.694, "b": 4.956, "c": 7.945}, "sites": [["Ca", "4c", 0.2404, 0.25, 0.0848], ["C", "4c", 0.0866, 0.25, 0.7377], ["O", "4c", 0.0972, 0.25, 0.5769], ["O", "8d", 0.0884, 0.0258, 0.8195]], "relaxed_in": "r²SCAN", "starting_structure": "a measured one from the Crystallography Open Database"}, "values": {"host_band_gap_eV": 6.22, "stable_charges": [1, -1], "further_charges_may_be_stable": true, "transition_levels": [{"charges": "+1/-1", "above_valence_band_eV": 4.27, "below_conduction_band_eV": 1.94}], "formation_energy_with_fermi_level_at_valence_band_top_eV": {"+1": -2.91, "0": 2.18, "-1": 5.63}, "formation_energy_with_fermi_level_in_mid_gap_eV": 0.2, "growth_for_these_energies": {"favours_the_defect": "most", "chemical_potentials_from_elements_at_0_K_eV": {"La": -5.97, "Ca": -4.7}, "in_equilibrium_with": ["elemental C", "solid La₂(CO₃)₃ from our own calculations", "solid La₂O₂(CO₃) from the Materials Project"]}}, "ground_state": {"method": "r²SCAN", "program": "our DFT code", "energy_above_hull_meV_per_atom": 0, "magnetic_order": "none"}, "notes_on_the_results": {"notes": ["Aligned by the mean electrostatic potential, HSE06's valence-band top lies 0.87 eV below r²SCAN's, and its conduction-band bottom 0.48 eV above r²SCAN's, whose gap is 4.86 eV with the supercell's settings. Unless it is said below, a deep level stays put while those edges move, so its depth changes by that edge's shift.", "The level (+1/−1) takes more than one electron at once (negative U), and there the charge 0 lies 0.82 eV higher.", "At a charge of +1, it has 9 O at 2.45 to 2.62 Å and 3 C at 2.95 Å, where Ca had 9 O at 2.40 to 2.65 Å and 3 C at 2.89 to 2.93 Å. At a charge of −1, it has 9 O at 2.39 to 2.66 Å and 3 C at 2.92 to 3.02 Å, where Ca had 9 O at 2.40 to 2.65 Å and 3 C at 2.89 to 2.93 Å. At a charge of −3, it has 9 O at 2.36 to 2.69 Å and 3 C at 2.93 to 3.03 Å, where Ca had 9 O at 2.40 to 2.65 Å and 3 C at 2.89 to 2.93 Å, and lies 0.3 Å off the site.", "The last two electrons at a charge of −3 were also put into the perfect crystal, with their distortion, and relaxed as the defect was. Their level there is 4.94 eV above the valence-band top. The defect's own level can't be set directly against that, since its size correction puts the whole charge at the guest. With the guest and the pair corrected as two point charges instead, the defect binds each electron 0.04 eV less deeply than the perfect crystal does. The crystal may also hold a deeper pair of another kind, which wasn't sought.", "At a charge of −3 the last two electrons are bound hardly more deeply, if at all, than a pair that the perfect crystal holds by itself. So they may well be the host's, and that charge isn't counted. Whether a charge more negative than −1 is stable isn't known, since that turns on an energy that this method can't give.", "These numbers aren't settled, and are only for information. Counted from the valence-band top, the runs put the level (−1/−3) at 4.70 eV.", "O₂ is taken as no richer than at 1000 K and 1 bar, and all else is at 0 K. With the Fermi level less than 2.91 eV above the valence-band top, or near enough to the conduction-band bottom, its energy may be below zero, and if so it would form until it had pushed the Fermi level back.", "At one or more charges, the potentials at the distant atoms, on which the correction for the supercell's size is aligned, disagree among themselves. So that correction is unusually uncertain there, and the values that it's likeliest to spoil aren't given."], "on_the_method": {"known_error": "Twenty donors' levels were 0.15 eV from measured ones on average, but the seven deeper than 0.1 eV were 0.4 off and the worst 1.4; formation energies were 0.5 eV off for Schottky and Frenkel pairs, nearly all in halides, and a like calculation of neutral oxygen vacancies was 0.8 eV off."}}, "run_times": {"this_property": ["Our DFT code, r²SCAN single point (20 atoms, 54 k-points): 15 s on 4 vCPUs (Intel Xeon).", "Our DFT code, HSE06 single point with band energies (20 atoms, 24 k-points, bands at 1 k-point): 47 s on 16 vCPUs (Intel Xeon).", "Our DFT code, r²SCAN single point with band energies (20 atoms, 90 k-points, bands at 4 k-points): 27 s on 4 vCPUs (Intel Xeon).", "Our DFT code, r²SCAN DFPT Γ-point phonons, permittivity and Born charges with their ground state (20 atoms, 54 k-points, further k-points of its own for the field's response): 48 s on 16 vCPUs (Intel Xeon).", "pydefect, finite-size charge corrections, 26 runs: 2 to 3 s each on 4 vCPUs, summing to 56 s.", "Its runs, timed or not, include those on the perfect crystal, and any on an element, but not those behind its hull of competing phases."]}}